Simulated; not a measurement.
{"material": "TiPdGe", "space_group": "P-62m (189)", "method": "Plane-wave PAW DFT in our DFT code, on a perfect, fully ordered crystal, which may really be disordered, or stable only at another pressure or temperature. The main method, r²SCAN, relaxed it at 0 K within its space group, and searched its primitive cell for a lower electronic or magnetic state. Its Fermi surface is in r²SCAN, PBEsol, LAK (the meta-GGA of Lebeda, Aschebrock and Kümmel), HSE06 and r²SCAN with spin–orbit coupling, all from that structure and any moments, with no further search. Spin–orbit coupling is left out unless it's named. The interpolated bands were cut into sheets at a row of energies, for a thermal mean at 295 K, and Chambers's formula was summed over the electrons' semiclassical orbits on them, without magnetic breakdown. Except in any section on phonons, the scattering isn't calculated. Every state is assumed to have either the same mean free path λ or the same relaxation time, whose size then cancels from the weak-field Hall coefficient. In r²SCAN with spin–orbit coupling the sheets are the program's coarser ones, since the run with the usual ones failed. The Hall tensors for assumed scattering in r²SCAN, PBEsol, LAK, HSE06 and r²SCAN with spin–orbit coupling, at 295 K, and any bands' parts of them, come instead from further runs, in which our own code summed the weak-field limit of Chambers's formula over the sheets' triangles, with no orbits. Those sheets were cut at the usual accuracy.", "definitions": "The Hall tensor R is that of E = (R B) × J, and is negative for electrons. Its mean is a third of its trace. The Hall density is 1/|eR|, from that mean, and counts the carriers only for a single round pocket. ρλ is the resistivity times an equal path, and its mean is that of the mean conductivity. The Hall mobility is the size of the mean R over the mean resistivity, so in an anisotropic metal it mixes directions. It's left out where the anisotropy is extreme, or puts it above the mobility for every choice of axes. The ballistic conductance is per area of the named plane. x lies along a, y in the plane of a and b, and z at right angles to both.", "tests": "Our tests, as shares of a Hall tensor's largest component (or of 0.5e-10 m³/C, if that is more), for assumed scattering: in the main method, finer meshes and sheets moved about 4,000 metals' tensors at 0 K by a median 0.3%, about one in 100 by over 10%, and the worst by 56%. Our own sum over the triangles stands in for the orbits where the usual sheets failed, where ρλ differs over tenfold between directions, or where the tensors at 0 and 295 K lie very far apart. In PBEsol, VASP with BoltzTraP2 repeated 131 cells of up to 8 atoms within a median 2.5% for equal paths and 5% for equal times, though a tenth were over about 20% off, and the worst 73%. The finer settings moved the mean transverse magnetoresistance at 100 T nm by a median 0.3% of itself and up to 20%, where it's over 0.001%. HSE06's k-mesh is twice as coarse as the others', and neither it nor the phonons' meshes were tested.", "lab_check": "Our Hall coefficients missed their lab check, which was fixed beforehand for equal paths. In 15 nonmagnetic compounds at room temperature, two of them silicides and none an aluminide, the main method's differed from the measured ones by a median 59%, with one sign wrong, and 5 of 14 elements' signs were wrong too. For equal times the compounds' differed by 57%, with no sign wrong. With the phonons' own scattering they differed by 39%, with no sign wrong, in the 14 that gave a value. Most of the measurements are of films or were read off figures, and three doubtful ones were left out. Other studies of three of our worst misses, which we looked for only afterwards, differ from those used by up to tenfold and lie nearer to ours, so these figures may overstate our errors up to twofold.", "doubts": ["Some of these results are doubtful; see the notes after them."], "with_the_phonons'_scattering": "Its phonons weren't calculated, so its stability is unchecked too.", "Hall_coefficient_at_295_K_for_assumed_scattering_1e-10_m3_C": {"r²SCAN": {"equal_mean_free_paths": {"field along a": -4.53, "field along c": 1.45, "mean": -2.54}, "equal_relaxation_times": {"field along a": 23.8, "field along c": 20.3, "mean": 22.6}}, "PBEsol": {"equal_mean_free_paths": {"field along a": -2.21, "field along c": 8.02, "mean": 1.2}, "equal_relaxation_times": {"field along a": 12.5, "field along c": 17.3, "mean": 14.1}}, "LAK": {"equal_mean_free_paths": {"field along a": -5.48, "field along c": -1.69, "mean": -4.22}, "equal_relaxation_times": {"field along a": 21.1, "field along c": 17.6, "mean": 20.0}}, "HSE06": {"equal_mean_free_paths": {"field along a": -12.7, "field along c": -15.6, "mean": -13.7}, "equal_relaxation_times": {"field along a": 26.4, "field along c": 20.2, "mean": 24.4}}, "r²SCAN with spin–orbit coupling": {"equal_mean_free_paths": {"field along a": -4.78, "field along c": 3.2, "mean": -2.12}, "equal_relaxation_times": {"field along a": 23.3, "field along c": 21.9, "mean": 22.8}}}, "its_mean_for_equal_paths": {"sign": "The methods disagree on its sign.", "range_across_methods_1e-10_m3_C": 14.9, "as_percent_of_their_mean_size": 310.0, "equal_times_give_the_opposite_sign_in": ["r²SCAN", "LAK", "HSE06", "r²SCAN with spin–orbit coupling"]}, "from_that_mean": {"PBEsol": {"sign": "as of holes", "Hall_density_1e22_per_cm3": 5.2, "Hall_density_per_atom": 0.807, "Hall_mobility_for_each_nm_of_path_cm2_V_s": 0.254}}, "by_band_in_r²SCAN_for_equal_paths": {"about": "The bands near the Fermi level, upwards in energy, but for those with next to no part. Two that a screw axis sticks together on a face of the zone count as one.", "bands": [{"percent_of_the_conductivity": 0.4, "part_of_the_mean_Hall_coefficient_1e-10_m3_C": 0.463}, {"percent_of_the_conductivity": 6.3, "part_of_the_mean_Hall_coefficient_1e-10_m3_C": 4.71}, {"percent_of_the_conductivity": 39.9, "part_of_the_mean_Hall_coefficient_1e-10_m3_C": 15.8}, {"percent_of_the_conductivity": 34.1, "part_of_the_mean_Hall_coefficient_1e-10_m3_C": -12.7}, {"percent_of_the_conductivity": 19.2, "part_of_the_mean_Hall_coefficient_1e-10_m3_C": -10.8}]}, "magnetoresistance": {"about": "The rise of the resistivity in a field, in % and to no finer than 0.001, for equal paths. It depends only on the field times the path. A mean is over fields and currents along x, y and z. These values have no lab check.", "transverse_mean": {"r²SCAN": {"100 T nm": 2.1, "1000 T nm": 79.0}, "PBEsol": {"100 T nm": 2.0, "1000 T nm": 74.0}, "LAK": {"100 T nm": 2.0, "1000 T nm": 79.0}, "HSE06": {"100 T nm": 2.2, "1000 T nm": 85.0}, "r²SCAN with spin–orbit coupling": {"100 T nm": 2.0, "1000 T nm": 77.0}}, "longitudinal_mean": {"r²SCAN": {"100 T nm": 0.69, "1000 T nm": 12.0}, "PBEsol": {"100 T nm": 0.7, "1000 T nm": 14.0}, "LAK": {"100 T nm": 0.66, "1000 T nm": 12.0}, "HSE06": {"100 T nm": 0.77, "1000 T nm": 10.0}, "r²SCAN with spin–orbit coupling": {"100 T nm": 0.68, "1000 T nm": 12.0}}, "in_r²SCAN_at_100_T_nm": {"field along x": {"current along x": 0.94, "current along y": 2.8, "current along z": 1.5}, "field along y": {"current along x": 2.8, "current along y": 0.92, "current along z": 1.5}, "field along z": {"current along x": 1.8, "current along y": 1.8, "current along z": 0.21}}}, "Fermi_surface": {"r²SCAN": {"rho_lambda_1e-16_ohm_m2": {"along a": 65.1, "along c": 41.3, "mean": 54.6}, "mean_speed_1e5_m_s": 2.44, "ballistic_conductance_1e15_S_m2": {"(0001)": 0.159, "(10-10)": 0.12, "(11-20)": 0.123, "(10-11)": 0.153}}, "PBEsol": {"rho_lambda_1e-16_ohm_m2": {"along a": 57.5, "along c": 34.9, "mean": 47.3}, "mean_speed_1e5_m_s": 2.1, "ballistic_conductance_1e15_S_m2": {"(0001)": 0.187, "(10-10)": 0.137, "(11-20)": 0.14, "(10-11)": 0.179}}, "LAK": {"rho_lambda_1e-16_ohm_m2": {"along a": 65.2, "along c": 42.9, "mean": 55.6}, "mean_speed_1e5_m_s": 2.57, "ballistic_conductance_1e15_S_m2": {"(0001)": 0.154, "(10-10)": 0.119, "(11-20)": 0.122, "(10-11)": 0.149}}, "HSE06": {"rho_lambda_1e-16_ohm_m2": {"along a": 77.5, "along c": 52.4, "mean": 66.8}, "mean_speed_1e5_m_s": 3.5, "ballistic_conductance_1e15_S_m2": {"(0001)": 0.127, "(10-10)": 0.1, "(11-20)": 0.103, "(10-11)": 0.123}}, "r²SCAN with spin–orbit coupling": {"rho_lambda_1e-16_ohm_m2": {"along a": 67.0, "along c": 40.3, "mean": 54.9}, "mean_speed_1e5_m_s": 2.35, "ballistic_conductance_1e15_S_m2": {"(0001)": 0.161, "(10-10)": 0.118, "(11-20)": 0.12, "(10-11)": 0.154}}}, "at_0_K": {"Hall_coefficient_1e-10_m3_C": {"r²SCAN": {"equal_mean_free_paths": {"field along a": -23.8, "field along c": -9.09, "mean": -18.9}, "equal_relaxation_times": {"field along a": 34.2, "field along c": 20.6, "mean": 29.7}}, "PBEsol": {"equal_mean_free_paths": {"field along a": 7.44, "field along c": 19.2, "mean": 11.3}, "equal_relaxation_times": {"field along a": 19.0, "field along c": 20.2, "mean": 19.4}}, "LAK": {"equal_mean_free_paths": {"field along a": -21.7, "field along c": -10.0, "mean": -17.8}, "equal_relaxation_times": {"field along a": 27.8, "field along c": 17.0, "mean": 24.2}}, "HSE06": {"equal_mean_free_paths": {"field along a": -24.1, "field along c": -16.8, "mean": -21.7}, "equal_relaxation_times": {"field along a": 26.7, "field along c": 18.6, "mean": 24.0}}, "r²SCAN with spin–orbit coupling": {"equal_mean_free_paths": {"field along a": -22.8, "field along c": -6.05, "mean": -17.2}, "equal_relaxation_times": {"field along a": 34.4, "field along c": 22.6, "mean": 30.5}}}, "largest_change_of_a_component_with_finer_meshes_and_sheets_in_r²SCAN": {"equal_mean_free_paths": {"1e-10_m3_C": 0.051, "percent_of_the_largest_component": 0.2}, "equal_relaxation_times": {"1e-10_m3_C": 0.024, "percent_of_the_largest_component": 0.1}}}, "copper_calculated_likewise": {"Hall_coefficient_at_295_K_1e-10_m3_C": {"with_the_phonons'_scattering": {"r²SCAN": -0.399, "PBEsol": -0.389, "RPBE": -0.477}, "equal_mean_free_paths": {"r²SCAN": -0.357, "PBEsol": -0.358, "LAK": -0.35, "HSE06": -0.375}, "equal_relaxation_times": {"r²SCAN": -0.452, "PBEsol": -0.453, "LAK": -0.444, "HSE06": -0.472}}, "transverse_magnetoresistance_at_100_T_nm_percent": {"r²SCAN": 0.027, "PBEsol": 0.027, "LAK": 0.027, "HSE06": 0.028}}, "structure_in_r²SCAN": {"conventional_cell": {"lengths_A": [6.5886, 6.5886, 3.7209], "angles_deg": [90.0, 90.0, 120.0]}, "primitive_vectors_A": [[6.5886, 0.0, 0.0], [-3.2943, 5.7059, 0.0], [0.0, 0.0, 3.7209]], "fractional_sites": [["Ti", 0.4124, 0.0, 0.0], ["Ti", 0.0, 0.4124, 0.0], ["Ti", 0.5876, 0.5876, 0.0], ["Pd", 0.7406, 0.0, 0.5], ["Pd", 0.0, 0.7406, 0.5], ["Pd", 0.2594, 0.2594, 0.5], ["Ge", 0.0, 0.0, 0.0], ["Ge", 0.3333, 0.6667, 0.5], ["Ge", 0.6667, 0.3333, 0.5]]}, "notes_on_the_results": {"doubts": ["The mean Hall coefficient's sign depends on the scattering: r²SCAN's for equal paths is the opposite of that for equal times, and so may be wrong.", "In r²SCAN its bands' parts of the mean Hall coefficient for equal paths nearly cancel, so unequal scattering could change even its sign."]}, "run_times": ["r²SCAN relaxation of the crystal, with a search for lower electronic states, in our DFT code (9 atoms): 85 s on 32 vCPUs (AMD EPYC).", "r²SCAN Fermi sheets at 295 K, with their orbits in a magnetic field, in our DFT code (9 atoms): 458 s on 16 vCPUs (AMD EPYC).", "r²SCAN Fermi sheets at 0 K, with their orbits in a magnetic field, in our DFT code, 2 runs (9 atoms): 33 to 51 s each on 16 vCPUs (Intel Xeon).", "PBEsol Fermi sheets at 295 K, with their orbits in a magnetic field, in our DFT code (9 atoms): 478 s on 16 vCPUs (AMD EPYC 9755).", "PBEsol Fermi sheets at 0 K, with their orbits in a magnetic field, in our DFT code (9 atoms): 15 s on 16 vCPUs (AMD EPYC).", "LAK Fermi sheets at 295 K, with their orbits in a magnetic field, in our DFT code (9 atoms): 246 s on 16 vCPUs (Intel Xeon).", "LAK Fermi sheets at 0 K, with their orbits in a magnetic field, in our DFT code (9 atoms): 18 s on 16 vCPUs (AMD EPYC 9R45).", "HSE06 Fermi sheets at 295 K, with their orbits in a magnetic field, in our DFT code (9 atoms): 157 s on 16 vCPUs (AMD EPYC).", "HSE06 Fermi sheets at 0 K, with their orbits in a magnetic field, in our DFT code (9 atoms): 212 s on 16 vCPUs (Intel Xeon).", "r²SCAN with spin–orbit coupling Fermi sheets at 295 K, with their orbits in a magnetic field, in our DFT code, in which at least one calculation stopped for want of memory: 306 s on 16 vCPUs (AMD EPYC 9755).", "r²SCAN with spin–orbit coupling Fermi sheets at 295 K, with their orbits in a magnetic field, in our DFT code (9 atoms): 224 s on 16 vCPUs (Intel Xeon).", "r²SCAN with spin–orbit coupling Fermi sheets at 0 K, with their orbits in a magnetic field, in our DFT code (9 atoms): 146 s on 16 vCPUs (Intel Xeon).", "r²SCAN Fermi sheets at 295 K, for the sum over their triangles, in our DFT code (9 atoms): 88 s on 16 vCPUs (AMD EPYC).", "PBEsol Fermi sheets at 295 K, for the sum over their triangles, in our DFT code (9 atoms): 96 s on 16 vCPUs (AMD EPYC).", "LAK Fermi sheets at 295 K, for the sum over their triangles, in our DFT code (9 atoms): 123 s on 16 vCPUs (AMD EPYC).", "HSE06 Fermi sheets at 295 K, for the sum over their triangles, in our DFT code (9 atoms): 351 s on 16 vCPUs (Intel Xeon).", "r²SCAN with spin–orbit coupling Fermi sheets at 295 K, for the sum over their triangles, in our DFT code, in which at least one calculation stopped for want of memory: 89 s on 16 vCPUs (AMD EPYC).", "r²SCAN with spin–orbit coupling Fermi sheets at 295 K, for the sum over their triangles, in our DFT code (9 atoms): 827 s on 32 vCPUs (Intel Xeon)."]}